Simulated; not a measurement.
{"formula": "MnP3O9", "space_group": "P2_12_12_1", "property": "band gap", "method": {"name": "HSE06, without phonons or spin–orbit coupling", "program": "dft", "known_error": "In our tests on 44 magnetic insulators of 3d metals, HSE06 missed the measured gap, mostly an edge of absorption, by 0.7 eV on average, and was usually too wide."}, "notes": ["Excitations within a partly filled d shell can absorb light far below this gap.", "Coordinates of k are in the reciprocal axes of the conventional cell.", "The remaining notes are on the crystal's structure and ground state.", "r²SCAN+U can choose the wrong magnetic order, or give one to a crystal that really has none."], "caution": "The crystal's structure or ground state is in some doubt; see the notes after the results.", "structure": {"cell": {"a": 8.285, "b": 8.324, "c": 8.873}, "sites": [["Mn", "4a", 0.1399, 0.1359, 0.3543], ["P", "4a", 0.0322, 0.6803, 0.8056], ["P", "4a", 0.1738, 0.5058, 0.3042], ["P", "4a", 0.2051, 0.1995, 0.9449], ["O", "4a", 0.0432, 0.2325, 0.8513], ["O", "4a", 0.0923, 0.1172, 0.5917], ["O", "4a", 0.0902, 0.5892, 0.177], ["O", "4a", 0.0936, 0.3618, 0.3723], ["O", "4a", 0.1341, 0.8178, 0.8624], ["O", "4a", 0.1508, 0.5406, 0.7469], ["O", "4a", 0.1614, 0.1675, 0.1027], ["O", "4a", 0.1873, 0.912, 0.3572], ["O", "4a", 0.2104, 0.6272, 0.4374]], "relaxed_in": "r²SCAN+U (U = 1.7 eV on Mn)", "starting_structure": "a calculated one from the Materials Project"}, "values": {"band_gap_eV": 3.62, "gap_type": "indirect, but nearly direct", "valence_top_at": "zone-boundary point k = (0, 0.5, 0.5)", "conduction_bottom_at": "zone-boundary point k = (0.5, 0, 0)", "least_direct_gap_eV": 3.64, "least_direct_gap_at": "zone-boundary point k = (0, 0, 0.5)", "sizes_of_the_largest_moments_within_atomic_spheres_μB": {"Mn": 3.34}}, "ground_state": {"method": "r²SCAN+U", "program": "dft", "energy_above_hull_meV_per_atom": 9, "band_gap_eV": 1.96, "magnetic_order": "antiferromagnetic"}, "notes_on_the_results": {"notes": ["The remaining notes are on the crystal's structure and ground state.", "The crystal lies 9 meV per atom above another structure of this formula, one from the Materials Project in space group Pccn."]}, "run_times": {"this_property": ["HSE06 single point with band energies (52 atoms, 3×3×3 k-mesh, bands at 7 k-points, spin-polarised): 3.0 min on 32 vCPUs (Intel Xeon)."]}}